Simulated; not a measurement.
{"formula": "LuCuO3", "space_group": "Pnma", "property": "band gap", "method": {"name": "HSE06, without phonons or spin–orbit coupling, but for the values that name the coupling", "program": "dft", "known_error": "In our one test on a compound with trivalent Cu, Ag or Au, the mixed-valent AgO, HSE06's gap was a few tenths of an eV narrower than the measured one, though it often overstates other metals' gaps between d levels."}, "notes": ["If this gap lies between the filled and the empty d levels of Cu, HSE06 may overstate it, since in pyrite it sets such levels over 1 eV farther apart than GW does (Zhang and Jiang, 2021, Front. Chem. 9, 747972).", "HSE06's band edges were sought on its k-mesh, at points where the ground state's bands lie at or near their edges, and where its own levels pointed to a narrower gap. So a place that symmetry doesn't fix is usually taken from those bands, and is only rough.", "The change that spin–orbit coupling makes to the gap is from HSE06 made self-consistent with it.", "Coordinates of k are in the reciprocal axes of the conventional cell."], "caution": "The crystal's structure or ground state is in some doubt; see the notes after the results.", "values": {"band_gap_eV": 1.7, "gap_type": "indirect", "valence_top_at": "Γ", "conduction_bottom_at": "near k = (0, 0, 0.33)", "least_direct_gap_eV": 1.76, "least_direct_gap_at": "near k = (0, 0, 0.33)", "band_gap_with_spin_orbit_eV": 1.7, "least_direct_gap_with_spin_orbit_eV": 1.76}, "structure": {"cell": {"a": 6.124, "b": 6.878, "c": 5.133}, "sites": [["Lu", "4c", 0.1036, 0.25, 0.4763], ["Cu", "4a", 0, 0, 0], ["O", "4c", 0.4499, 0.25, 0.6274], ["O", "8d", 0.1544, 0.5522, 0.7026]], "relaxed_in": "r²SCAN", "starting_structure": "a calculated one from the Open Quantum Materials Database"}, "ground_state": {"method": "r²SCAN", "program": "dft", "energy_above_hull_meV_per_atom": 47, "band_gap_eV": 0.43, "magnetic_order": "none"}, "notes_on_the_results": {"notes": ["In hindsight, the test on AgO probably shows no error of HSE06's.", "The remaining notes are on the crystal's structure and ground state.", "Learned potentials relaxed some other structures of this formula and put them higher, and DFT didn't calculate them, so one may still be lower."]}, "run_times": {"this_property": ["HSE06 single point with band energies, 2 runs (20 atoms): 46 s (54 k-points, bands at 9 k-points) and 56 s (72 k-points, bands at 7 k-points) on 16 vCPUs (AMD EPYC).", "r²SCAN+SOC single point with band energies (20 atoms, 48 k-points, with a search for the band edges over many further k-points): 21 s on 16 vCPUs (AMD EPYC).", "HSE06+SOC single point with band energies (20 atoms, 54 k-points, bands at 2 k-points): 6.1 min on 16 vCPUs (AMD EPYC).", "Together these used 2.2 vCPU-hours."]}}